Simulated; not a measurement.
{"formula": "BaB2Se4", "space_group": "Cccm", "property": "point defect", "of": {"defect": "B on Se's site", "site": ["Se", "8l", 0.2495, 0.8894, 0]}, "method": {"name": "r²SCAN+rVV10 supercell at one k-point, searched from several starting structures in PBEsol, corrected for its size, and set against HSE06's band edges", "program": "VASP 6.6.1, with our DFT code for the band edges and the permittivity, and pydefect 0.10.1 for the correction"}, "notes": ["Charges from +1 to −3 were calculated, in a supercell of 56 atoms whose images lie 11.1 Å apart. There, at one mean-value k-point, away from Γ, VASP relaxed 21 defect structures with PBEsol, and then, with r²SCAN+rVV10, the best at each charge that the defect held. A relaxation stops, often at its first step in the second functional, once it is predicted to gain under 4 meV more in the first or 8 meV in the second, and that gain is counted. One that runs out of steps may have up to 50 meV left. The size correction (after Kumagai and Oba) uses a static permittivity of 7.5 to 9.9 by axis. Of two sites it is on the one that is lowest at a charge of −3, by 0.43 eV in PBEsol. Its other charges were started only there, and on another site its levels may differ.", "The remaining notes are on the crystal's structure and ground state.", "The crystal lies 16 meV per atom above another structure of this formula, one built by analogy with a form of BaB₂S₄, in space group Cc.", "The gap in r²SCAN+rVV10 is typically 20 to 30% too narrow, by our tests."], "caution": "Some of these results are doubtful; see the notes after them.", "structure": {"cell": {"a": 5.542, "b": 11.079, "c": 11.089}, "sites": [["Ba", "4a", 0, 0, 0.25], ["B", "8l", 0.0002, 0.2517, 0], ["Se", "8k", 0.25, 0.25, 0.1393], ["Se", "8l", 0.2495, 0.8894, 0]], "relaxed_in": "r²SCAN+rVV10", "starting_structure": "a calculated one, made by putting other elements into a structure from the Materials Project or the Crystallography Open Database and relaxing it with the learned potential PET-OMat"}, "values": {"host_band_gap_eV": 2.54, "stable_charges": [1, 0, -3], "further_charges_may_be_stable": true, "transition_levels": [{"charges": "+1/0", "above_valence_band_eV": 1.66, "below_conduction_band_eV": 0.88}, {"charges": "0/-3", "above_valence_band_eV": 2.5, "below_conduction_band_eV": 0.04}], "formation_energy_with_fermi_level_at_valence_band_top_eV": {"+1": 2.12, "0": 3.77, "-1": 6.37, "-2": 9.37, "-3": 11.27}, "formation_energy_with_fermi_level_in_mid_gap_eV": 3.39, "growth_for_these_energies": {"favours_the_defect": "most", "chemical_potentials_from_elements_at_0_K_eV": {"B": -0.35, "Se": -0.13}, "in_equilibrium_with": ["the phases into which the crystal would decompose, in its place", "solid BSe from our own calculations", "solid Ba₂B₄Se₁₃ from the Materials Project", "solid Ba₇B₄Se₁₃ from the Materials Project"]}, "unpaired_electrons": {"+1": 0, "0": 1, "-3": 0}, "capture_of_a_carrier": {"charge_before": 0, "captures": "hole", "zero_phonon_line_eV": 1.66, "relaxation_energy_eV": 0.66, "mean_phonon_energy_meV": 36, "huang_rhys_factor": null, "classical_barrier_to_nonradiative_capture_eV": 0.37, "emission_peak_if_radiative_eV": 0.99, "emission_width_at_300_K_eV": 0.47}}, "ground_state": {"method": "r²SCAN+rVV10", "program": "our DFT code", "energy_above_hull_meV_per_atom": 16, "magnetic_order": "none"}, "notes_on_the_results": {"notes": ["Aligned by the mean electrostatic potential, HSE06's valence-band top lies 0.30 eV below r²SCAN+rVV10's, and its conduction-band bottom 0.36 eV above r²SCAN+rVV10's, whose gap is 1.87 eV with the supercell's settings. Unless it is said below, a deep level stays put while those edges move, so its depth changes by that edge's shift.", "The level (0/−3) takes more than one electron at once (negative U), and there the charge −1 lies 0.10 eV higher and −2 lies 0.59 eV higher.", "At a charge of −3, it has 2 B at 1.51 to 1.56 Å, where Se had 2 B at 2.08 Å, and 2 B atoms have moved 1.2 to 1.3 Å off their sites. At a charge of 0, with one unpaired electron and 55% of the atoms' spin on one B, it has 2 B at 1.61 Å, where Se had 2 B at 2.08 Å, and lies 0.8 Å off the site. At a charge of +1, it has 2 B at 1.61 Å, where Se had 2 B at 2.08 Å, and lies 1.5 Å off the site.", "These energies put the crystal 13 meV per atom above its competing phases of other formulas, which is within the functional's error, so it is taken as level with them, which narrows the chemical potentials' range or fixes them.", "At a charge of 0 the defect can capture a hole from the valence-band top, which frees 1.66 eV. The atoms then move, by 7.1 amu^½ Å in mass-weighted distance, and give 0.66 eV to phonons, so the emission peaks at 0.99 eV. Of that relaxation, 0.14 eV is the correction for the cell's size, mostly for the ions' polarisation beyond it. The motion and its forces are only those within the cell. By the forces that set off that motion, the phonons' mean energy is 36 meV, and so the Huang–Rhys factor is 18. That makes the band 0.37 eV wide at half its height in the cold, and 0.47 eV at 300 K. The two states' parabolas cross 0.37 eV up, which is the classical barrier to capture without light. Any error in HSE06's gap passes into these energies. Stiff modes rule the phonons' mean energy, and far softer ones the atoms' motion, so that Huang–Rhys factor can't be trusted. In our tests in GaN, this method's emission peaks were 0.15 to 0.9 eV too low.", "That near the conduction-band bottom, and at so high a charge, (0/−3) may not lie in the gap at all, given the error of the correction for the cell's size.", "The size correction reaches 1.9 eV, so the energy at a charge of −3 is less sure. The level (0/−3) lies inside r²SCAN's own conduction band, and would leave the gap if it moved with that edge to HSE06's. Only the nearest neighbours are listed, so longer bonds may be left out. HSE06 often makes so wide a gap too narrow, by a few tenths of an eV or, in the widest, by over 2 eV, so levels may lie further from one edge or both than is given, and one just inside the true gap may be missed. The edges' error also passes into the formation energies of charged states, and of those with a shallow or localised carrier."], "on_the_method": {"known_error": "This sort of defect wasn't checked systematically, but donors' levels deeper than 0.1 eV were 0.4 eV from measured ones on average, and anion vacancies' 0.6 eV; formation energies were 0.5 eV off for Schottky and Frenkel pairs, nearly all in halides, and a like calculation of neutral oxygen vacancies was 0.8 eV off."}}, "run_times": {"this_property": ["Our DFT code, r²SCAN single point, 2 runs (14 atoms): 9 s (24 k-points) and 20 s (144 k-points) on 4 vCPUs (AMD EPYC).", "Our DFT code, r²SCAN single point with band energies (14 atoms, 24 k-points, bands at 56 k-points): 12 s on 16 vCPUs (AMD EPYC).", "Our DFT code, r²SCAN single point with band energies, 2 runs (14 atoms): 12 s (81 k-points, bands at 4 k-points) and 13 s (24 k-points, bands at 8 k-points) on 4 vCPUs.", "Our DFT code, HSE06 single point with band energies (14 atoms, 24 k-points, bands at 1 k-point): 96 s on 16 vCPUs (Intel Xeon).", "Our DFT code, r²SCAN DFPT Γ-point phonons, permittivity and Born charges with their ground state (14 atoms, 48 k-points, further k-points of its own for the field's response): 2.6 min on 16 vCPUs (Intel Xeon).", "pydefect, finite-size charge corrections, 25 runs: 2 to 4 s each on 4 vCPUs (AMD EPYC), summing to 54 s.", "Its runs, timed or not, include those on the perfect crystal, and any on an element, but not those behind its hull of competing phases."]}}